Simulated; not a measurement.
{"formula": "Y4Co2Cu", "space_group": "Cm", "property": "magnetic ground state among collinear orders", "method": {"name": "r²SCAN", "program": "dft", "known_error": "On metals of V to Ni other than oxides and halides in our tests, it told rightly whether a magnet has a net moment or is an antiferromagnet in 82 of 96, made strong magnets' net moments 14% too large on average, and gave moments to 13 of 22 that have no magnetic order. Its competing phases and elements may have used any of our builds. Put on one zero, their energies agreed within 0.13 meV per atom in nine of ten, but about one magnetic run in fifty ended in another state."}, "notes": ["The moments are spins alone, and a site's is that within a sphere whose radius is about 0.4 of its atom's shortest bond.", "A label such as Y2 counts that element's sites, in the structure's order.", "Moments that are too large can reverse the polarisation's sign, as they do in iron.", "r²SCAN puts the magnetic metals Cr, Fe and Co too low in energy beside many of their compounds, so one that has been made can seem unstable, most of all where that element is among its competing phases.", "In our tests r²SCAN made most magnetic metals' net moments too large, a few by over half. A weak moment can be several times too large, and even a large one may not be real."], "caution": "Some of these results are doubtful; see the notes after them.", "values": {"magnetic_order": "ferrimagnetic", "kind_of_order_is_decided_in_this_method": false, "net_moment_μB_per_formula_unit": 0.67, "magnetisation_T": 0.048, "site_moments_μB": {"Y2": -0.18, "Y3": -0.08, "Y4": -0.1, "Y5": -0.04, "Co1": -1.03, "Co2": 1.34, "Co3": 1.31}, "spin_polarisation_at_fermi_level_percent": -1, "list_of_orders": [{"order": "the ground state's order (spins opposed in all of the Co1–Co2 pairs at 3.85 Å, all at 3.93 Å and all of the Co1–Co3 pairs at 4.61 Å)", "energy_meV_per_magnetic_atom": 0}, {"order": "spins opposed in all of the Co1–Co2 pairs at 3.85 Å, none at 3.93 Å and all of the Co1–Co3 pairs at 4.61 Å", "energy_meV_per_magnetic_atom": 1.6}, {"order": "spins opposed in none of the Co1–Co2 pairs at 3.85 Å, none at 3.93 Å and all of the Co1–Co3 pairs at 4.61 Å", "energy_meV_per_magnetic_atom": 3.5}]}, "structure": {"cell": {"a": 11.285, "b": 8.007, "c": 7.688, "beta": 109.09}, "sites": [["Y", "2a", 0, 0, 0], ["Y", "2a", 0.0069, 0, 0.5022], ["Y", "2a", 0.5007, 0, 0.0114], ["Y", "2a", 0.5137, 0, 0.5007], ["Y", "4b", 0.2179, 0.2395, 0.8618], ["Y", "4b", 0.2405, 0.2357, 0.3627], ["Co", "2a", 0.2736, 0, 0.1334], ["Co", "2a", 0.3301, 0, 0.6654], ["Co", "4b", 0.4333, 0.2458, 0.7116], ["Cu", "2a", 0.7881, 0, 0.1463], ["Cu", "2a", 0.7987, 0, 0.6445]], "relaxed_in": "r²SCAN", "starting_structure": "a calculated one from the Alexandria database"}, "ground_state": {"method": "r²SCAN", "program": "dft", "energy_above_hull_meV_per_atom": 101}, "notes_on_the_results": {"notes": ["By their coarse meshes of k-points, the list's energies can be several meV off.", "The polarisation is averaged over about 0.1 eV, and is negative since it favours the minority spin.", "The magnetic order is undecided, since the lowest states are too close to rank with confidence. One of them has opposed spins and no net moment, and the values are for another. Spins are parallel out to 2.26 Å, and opposed in all of the Co1–Co2 pairs at 3.85 Å and in all at 3.93 Å.", "No state is clearly lower than this one, of those found from 20 collinear starts. The list's distances and energies, per Co, are from rougher runs with fewer k-points, on the structure relaxed from parallel spins. Some spins of a parallel start turned over by themselves, so there is no relaxed parallel state to compare with. The list leaves out further states, from +4.1 up."]}}